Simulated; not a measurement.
{"property": "energy of a planar fault", "host": "C", "host_structure": "diamond-cubic", "fault": "coherent twin boundary on (1 1 1)", "condition": "−2% of biaxial strain", "series": ["The coherent twin boundary on (1 1 1) in diamond-cubic C, by biaxial strain"], "definition": "The energy is the excess over the perfect crystal, for each unit of the fault's area. The strain lies in the fault's plane, and the crystal is free along the normal.", "method": "r²SCAN, with plane waves and PAW, in a periodic cell of 68 atoms with no vacuum, and two boundaries in its 70 Å. The stacking defines the structure, so none was searched for. The atoms and the cell relaxed along the normal, keeping the threefold symmetry. The plane waves faded out smoothly about a cutoff of 390 eV, with Gaussian smearing of 0.01 eV, and energies are taken to zero width. It was relaxed on 11×11×1 k-points, and its energy is on 19×19×1. The DFT code's search for lower electronic states ran on each final structure, and included magnetic ones. HSE06, PBEsol and LDA repeated it as single points on r²SCAN's structures, at 390, 390 and 390 eV. The structures were scaled by 0.998 for PBEsol and 0.992 for LDA, which brings the pure host to that functional's own volume. HSE06 took the coarser mesh, and its energies add r²SCAN's change from that to the finer one. TASK gave band edges alone. There is no spin–orbit coupling, and no vibration or temperature. Neighbours are listed out to 1.88 Å, or to 1.22 times the nearest one's distance if that is more.", "known_errors": "Against measured intrinsic, I2 and single Shockley faults in 20 semiconductors, the median error was 10% (6 mJ/m²) in r²SCAN, 11% in HSE06, 18% in PBEsol and 29% in LDA. r²SCAN missed by a factor of 1.7 to 4.6 in ZnO, where it was low, and in GaN, InN, BeO, ZnS and ZnSe, where it was high. Other stackings' energies weren't checked. Cells half as long again moved 14 faults' energies by 1.2 mJ/m² (0.5%) on average, and at most by 9 (2.5%). The effect of strain or of carriers hasn't been checked against measurements.", "fault_energy_mJ_per_m2": {"r2SCAN": 60.3, "HSE06": 73.0, "PBEsol": 37.0, "LDA": 45.1}, "agreement": "The methods agree on the sign. They span 36, or 67% of their mean size.", "band_edges": {"about": "These are one-electron levels of the repeated cell, with no exciton. Each shift is from the perfect crystal's edge, aligned by the atoms' potentials midway between faults, and a narrowing over the gap means that the bands overlap. r²SCAN looked for the edges at the crystal's valleys and along lines of the plane's zone, and the other functionals took its best k-points, which are in the cell's first two reciprocal vectors. A share is a level's within 4 Å of a fault's middle, where 24% of the atoms lie. A level that the fault binds weakly or repels depends on the faults' spacing. A shift away from the gap comes from the repetition, and a lone fault has none. Against 12 measured falls of an exciton's energy at stacking faults, HSE06's narrowing had a median error of 23% (0.03 eV). It was within 15% for six of seven faults in 4H-SiC and 78% too large for the (4,1) fault, and 31 to 52% too small in GaN, ZnO and GaAs. Other boundaries' levels weren't checked. Cells half as long again moved five narrowings by 0.02 eV (14%) on average, and more than doubled 3C-SiC's, which is polar.", "HSE06": {"perfect_gap_eV": 5.346, "narrowing_eV": -0.04, "last_filled_level": {"shift_eV": 0.019, "share_near_a_fault": 0.35, "k_in_the_plane": [0.0, 0.0]}, "first_empty_level": {"shift_eV": 0.059, "share_near_a_fault": 0.08, "k_in_the_plane": [0.365, 0.0]}}, "r2SCAN": {"perfect_gap_eV": 4.396, "narrowing_eV": -0.039, "last_filled_level": {"shift_eV": 0.019, "share_near_a_fault": 0.35, "k_in_the_plane": [0.0, 0.0]}, "first_empty_level": {"shift_eV": 0.058, "share_near_a_fault": 0.08, "k_in_the_plane": [0.365, 0.0]}}, "TASK": {"perfect_gap_eV": 4.353, "narrowing_eV": -0.041, "last_filled_level": {"shift_eV": 0.02, "share_near_a_fault": 0.34, "k_in_the_plane": [0.0, 0.0]}, "first_empty_level": {"shift_eV": 0.061, "share_near_a_fault": 0.08, "k_in_the_plane": [0.365, 0.0]}}, "agreement_on_the_narrowing": "The methods agree on the sign. They span 0.002, or 5% of their mean size."}, "at_the_fault_r2SCAN": {"energy_for_each_cell_of_the_plane_meV": 19.8, "area_of_that_cell_ang2": 5.27, "on_the_coarser_mesh_mJ_per_m2": 60.4, "expansion_along_the_normal_ang": 0.024, "layers_by_cubic_or_hexagonal_stacking": "cccccccchcccccccccccccccchcccccccc", "nearest_inequivalent_atoms": [{"element": "C", "height_ang": -5.42, "stacking": "cubic", "neighbours_ang": "3 C at 1.515, 1 C at 1.542", "bader_charge_e": 0.0}, {"element": "C", "height_ang": -4.9, "stacking": "cubic", "neighbours_ang": "3 C at 1.515, 1 C at 1.542", "bader_charge_e": 0.0}, {"element": "C", "height_ang": -3.36, "stacking": "cubic", "neighbours_ang": "3 C at 1.515, 1 C at 1.542", "bader_charge_e": 0.0}, {"element": "C", "height_ang": -2.84, "stacking": "cubic", "neighbours_ang": "3 C at 1.515, 1 C at 1.541", "bader_charge_e": 0.0}, {"element": "C", "height_ang": -1.3, "stacking": "cubic", "neighbours_ang": "3 C at 1.516, 1 C at 1.541", "bader_charge_e": 0.01}, {"element": "C", "height_ang": -0.78, "stacking": "hexagonal", "neighbours_ang": "3 C at 1.516, 1 C at 1.564", "bader_charge_e": -0.01}]}, "perfect_crystal_r2SCAN": {"space_group": "Fd-3m (227)", "unstrained_cell_to_which_the_indices_refer": {"a_ang": 3.56, "b_ang": 3.56, "c_ang": 3.56, "alpha": 90.0, "beta": 90.0, "gamma": 90.0}, "bulk_modulus_at_fixed_shape_and_sites_GPa": 452, "unstrained_gap_eV": 4.36, "stress_xx_yy_zz_GPa_tension_positive": [-28.3, -28.3, 0.0], "atoms": [{"element": "C", "neighbours_ang": "3 C at 1.515, 1 C at 1.542", "bader_charge_e": 0.0}]}, "structure_r2SCAN": {"space_group": "P6_3/mmc (194)", "cell_ang": [[2.467, 0.0, 0.0], [1.233, 2.136, 0.0], [0.0, 0.0, 70.067]], "atoms_ang": ["C 0.000 0.000 -0.024", "C 0.000 0.000 1.518", "C 2.467 1.424 2.035", "C 2.467 1.424 3.578", "C 1.233 0.712 4.094", "C 1.233 0.712 5.637", "C 0.000 0.000 6.154", "C 0.000 0.000 7.696", "C 2.467 1.424 8.213", "C 2.467 1.424 9.756", "C 1.233 0.712 10.273", "C 1.233 0.712 11.815", "C 0.000 0.000 12.332", "C 0.000 0.000 13.874", "C 2.467 1.424 14.391", "C 2.467 1.424 15.932", "C 1.233 0.712 16.452", "C 1.233 0.712 18.016", "C 2.467 1.424 18.536", "C 2.467 1.424 20.077", "C 0.000 0.000 20.594", "C 0.000 0.000 22.136", "C 1.233 0.712 22.653", "C 1.233 0.712 24.196", "C 2.467 1.424 24.712", "C 2.467 1.424 26.255", "C 0.000 0.000 26.772", "C 0.000 0.000 28.314", "C 1.233 0.712 28.831", "C 1.233 0.712 30.374", "C 2.467 1.424 30.890", "C 2.467 1.424 32.433", "C 0.000 0.000 32.950", "C 0.000 0.000 34.492", "C 1.233 0.712 35.009", "C 1.233 0.712 36.552", "C 2.467 1.424 37.069", "C 2.467 1.424 38.611", "C 0.000 0.000 39.128", "C 0.000 0.000 40.670", "C 1.233 0.712 41.187", "C 1.233 0.712 42.730", "C 2.467 1.424 43.247", "C 2.467 1.424 44.789", "C 0.000 0.000 45.306", "C 0.000 0.000 46.849", "C 1.233 0.712 47.365", "C 1.233 0.712 48.908", "C 2.467 1.424 49.425", "C 2.467 1.424 50.966", "C 0.000 0.000 51.485", "C 0.000 0.000 53.050", "C 2.467 1.424 53.569", "C 2.467 1.424 55.110", "C 1.233 0.712 55.627", "C 1.233 0.712 57.170", "C 0.000 0.000 57.687", "C 0.000 0.000 59.229", "C 2.467 1.424 59.746", "C 2.467 1.424 61.288", "C 1.233 0.712 61.805", "C 1.233 0.712 63.348", "C 0.000 0.000 63.865", "C 0.000 0.000 65.407", "C 2.467 1.424 65.924", "C 2.467 1.424 67.466", "C 1.233 0.712 67.983", "C 1.233 0.712 69.526"]}, "run_times": ["r²SCAN relaxation of the perfect crystal, in the DFT code (2 atoms): 6 s on 8 vCPUs (AMD EPYC).", "r²SCAN relaxation of a fault, with single points of it and of the perfect crystal, in the DFT code (68 atoms): 422 s on 16 vCPUs (Intel Xeon).", "HSE06 single points on r²SCAN's structures, in the DFT code (68 atoms): 533 s on 16 vCPUs (AMD EPYC).", "PBEsol search for the perfect crystal's volume, in the DFT code (2 atoms): 3 s on 8 vCPUs (AMD EPYC).", "PBEsol single points on r²SCAN's structures, in the DFT code (68 atoms): 124 s on 16 vCPUs (AMD EPYC).", "LDA search for the perfect crystal's volume, in the DFT code (2 atoms): 3 s on 8 vCPUs (AMD EPYC).", "LDA single points on r²SCAN's structures, in the DFT code (68 atoms): 157 s on 16 vCPUs (Intel Xeon).", "TASK single points on r²SCAN's structures, in the DFT code (68 atoms): 279 s on 16 vCPUs (Intel Xeon)."]}